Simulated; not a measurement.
{"formula": "SrY2Ag3", "space_group": "P4/mmm", "property": "orbital make-up of the electronic states", "method": {"name": "r²SCAN, with Löwdin's projections of the states", "program": "our DFT code", "known_error": "In our tests on 61 crystals, our DFT code and VASP agreed within 0.05 eV on a centre and 1 point on a share nine times in ten, but another choice of orbitals often changes a share by 10 to 60% of itself, and typically moves a centre by 0.1 eV, or by 0.3 for an early metal's d and 0.7 for a metal's p."}, "notes": ["Our DFT code projects the states on free atoms' orbitals, made orthogonal by Löwdin's method, and our own script averages over energy, so counts and shares are approximate.", "A shell's centre is the mean energy of the middle 80% of its filled states, over all its element's atoms, and its marks are the means around their 10% and 90% points. Its count includes its share of the bonds, so a formally empty shell has one too.", "Energies are from the Fermi level, and states are counted down to −12 eV, or −17 for Y 4d. A shell may have gaps between its marks, so its centre is a mean and needn't be a level. Weight in a distant band can pull a mark far out, and the centre too.", "Densities of states are of both spins, and are converged to about 5%, except beside narrow peaks and in dips. Those at the Fermi level are averaged over about 0.1 eV, so beside a steep edge they take in its tail.", "The rest of the states lies in shells that aren't named, such as most elements' outer s, or in no orbital, as between the atoms. Most metals' empty p shells aren't projected on, so their neighbours' counts and shares take in part of that weight.", "The empty d shell of Sr is projected on for the shares, and not for the counts.", "The d shells of Sr and Y are wide enough to take in part of the neighbours' states, so their weight in the filled states and at the Fermi level can be too high."], "structure": {"cell": {"a": 3.701, "c": 11.182}, "sites": [["Sr", "1a", 0, 0, 0], ["Y", "2g", 0, 0, 0.34], ["Ag", "1d", 0.5, 0.5, 0.5], ["Ag", "2h", 0.5, 0.5, 0.1976]], "relaxed_in": "r²SCAN", "starting_structure": "a calculated one from the Alexandria database"}, "values": {"filled_shells": {"Y 4d": {"electrons_per_atom": 2.2, "centre_eV": -1.84, "lower_mark_eV": -5.2, "upper_mark_eV": -0.2}, "Ag 4d": {"electrons_per_atom": 9.8, "centre_eV": -5.13, "lower_mark_eV": -5.5, "upper_mark_eV": -4.7}}, "states_at_the_fermi_level_per_eV_per_atom": 0.73, "mean_states_per_eV_per_atom_in_ranges_from_the_fermi_level": {"−1.5 to 0 eV": 0.51, "−0.3 to 0 eV": 0.72, "0 to 0.3 eV": 0.67, "0 to 1.5 eV": 0.75}, "shares_at_the_fermi_level_percent": {"Y 4d": 48, "Sr 4d": 17, "Ag 4d": 4, "the rest": 30}, "states_at_the_fermi_level_per_eV_per_atom_of_its_element": {"Sr 4d": 0.75, "Y 4d": 1.06, "Ag 4d": 0.064}}, "ground_state": {"method": "r²SCAN", "program": "our DFT code", "energy_above_hull_meV_per_atom": 29, "magnetic_order": "none"}, "notes_on_the_results": {"notes": ["Within 1.5 eV of the Fermi level the density of states, per eV and atom and averaged over about 0.1 eV, is highest (1.21) at +0.75 eV. It stays above half of that from −0.78 to +0.97 eV. Within 1.5 eV of the Fermi level it is lowest (0.19) at the lower end of that range."]}, "run_times": {"this_property": ["Our DFT code, r²SCAN single point with density of states, 2 runs (6 atoms, 400 k-points, 1,944-point k-mesh for the density of states): 43 to 46 s each on 4 vCPUs (AMD EPYC).", "Of these, the runs added for the analysis of the shells (methods run: r²SCAN) used 3.1 vCPU-minutes.", "Of these, the runs added for the analysis of the Fermi level (methods run: r²SCAN) used 2.9 vCPU-minutes.", "A calculation may also rest on runs that weren't added for it."]}}